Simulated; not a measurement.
{"formula": "MgMnTi(PO4)3", "space_group": "Cc", "property": "magnetic ground state among collinear orders", "method": {"name": "r²SCAN+U (U = 1.7 eV on Mn and 1.4 eV on Ti)", "program": "dft", "known_error": "On oxides and halides with a U in our tests, it told rightly whether a magnet has a net moment or is an antiferromagnet in 158 of 184, missed measured ordered moments by 0.3 μB on average, and gave an order to 10 of 11 that really have none."}, "notes": ["The moments are spins alone, and a site's is that within a sphere whose radius is about 0.4 of its atom's shortest bond.", "A label such as O2 counts that element's sites, in the structure's order.", "In our tests on oxides, the gap in r²SCAN with a U missed measured ones by 0.5 eV on average, and was about as often too wide as too narrow.", "With a U, an order of the d orbitals can distort a crystal far more than it really does."], "caution": "Some of these results are doubtful; see the notes after them.", "structure": {"cell": {"a": 14.427, "b": 8.514, "c": 8.526, "beta": 124.41}, "sites": [["Mg", "4a", 0, 0.2475, 0], ["Mn", "4a", 0.1426, 0.2547, 0.8612], ["Ti", "4a", 0.3545, 0.2483, 0.6469], ["P", "4a", 0.0993, 0.399, 0.4526], ["P", "4a", 0.2462, 0.041, 0.2594], ["P", "4a", 0.3966, 0.3978, 0.0476], ["O", "4a", 0.0139, 0.3251, 0.2549], ["O", "4a", 0.083, 0.3487, 0.6028], ["O", "4a", 0.0831, 0.4201, 0.9356], ["O", "4a", 0.1525, 0.143, 0.1051], ["O", "4a", 0.1978, 0.0645, 0.8388], ["O", "4a", 0.2153, 0.3488, 0.4998], ["O", "4a", 0.2845, 0.3553, 0.0116], ["O", "4a", 0.3045, 0.0621, 0.6891], ["O", "4a", 0.3417, 0.1462, 0.4166], ["O", "4a", 0.4033, 0.3423, 0.8817], ["O", "4a", 0.4152, 0.4222, 0.5582], ["O", "4a", 0.4857, 0.3259, 0.2422]], "relaxed_in": "r²SCAN+U (U = 1.7 eV on Mn and 1.4 eV on Ti)", "starting_structure": "a calculated one from the Materials Project"}, "values": {"magnetic_order": "ferromagnetic", "kind_of_order_is_decided_in_this_method": true, "net_moment_μB_per_formula_unit": 4.0, "magnetisation_T": 0.22, "site_moments_μB": {"Mn": 3.29, "O2": 0.04}, "list_of_orders": [{"order": "parallel spins", "energy_meV_per_magnetic_atom": 0}, {"order": "spins opposed in 1/4 of the Mn–Mn pairs at 5.96 Å and none at 6.08 Å", "energy_meV_per_magnetic_atom": 2.2}, {"order": "spins opposed in half of the Mn–Mn pairs at 5.96 Å and none at 6.08 Å", "energy_meV_per_magnetic_atom": 4.4}, {"order": "spins opposed in 1/4 of the Mn–Mn pairs at 5.96 Å and all at 6.08 Å", "energy_meV_per_magnetic_atom": 4.7}, {"order": "spins opposed in all of the Mn–Mn pairs at 5.96 Å and all at 6.08 Å", "energy_meV_per_magnetic_atom": 14.9}]}, "ground_state": {"method": "r²SCAN+U", "program": "dft", "energy_above_hull_meV_per_atom": 24}, "notes_on_the_results": {"notes": ["By their coarse meshes of k-points, the list's energies can be several meV off.", "The crystal's relaxation began in space group R3c with 36 atoms in the primitive cell, and didn't keep that symmetry.", "This is the lowest state found from ten collinear starts. The list's distances and energies, per Mn, are from rougher runs with fewer k-points, on the structure relaxed from parallel spins. With the full k-points, and relaxed only where that promised a gain, the best other state of short period lies 4.3 meV per Mn higher. An order that turns over less often, as with two layers up and two down, lies closer to parallel spins, at +2.2 meV per Mn with the full k-points, but isn't counted as the best other state. The list leaves out further states, from +5.4 up.", "The electrons with a U may settle in several states, and this is the lowest that a search found in this cell. The orbitals with a U have less symmetry than the starting structure, and the atoms were free to follow."]}}